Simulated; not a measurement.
{"formula": "YC2", "space_group": "C2/m", "property": "electric field gradients and quadrupole couplings", "method": {"name": "r²SCAN", "program": "dft", "known_error": "In our tests on 74 crystals, 83 quadrupole couplings of various elements lay typically 10% from the measured ones, and within 25% four times in five, though small ones can be far off."}, "notes": ["The gradients are for atoms at rest. Vzz is the tensor's principal value of largest size. A site's number counts its element's sites in the structure's order."], "caution": "Some of these results are doubtful; see the notes after them.", "structure": {"cell": {"a": 5.167, "b": 5.081, "c": 6.133, "beta": 100.17}, "sites": [["Y", "4i", 0.206, 0, 0.2999], ["C", "4i", 0.2867, 0, 0.6914], ["C", "4i", 0.4077, 0, 0.9105]], "relaxed_in": "r²SCAN", "starting_structure": "a calculated one from the Open Quantum Materials Database"}, "values": {"sites": {"Y": {"Vzz_1e21_V_per_m2": 3.83, "asymmetry": 0.01}, "C1": {"Vzz_1e21_V_per_m2": 0.72, "asymmetry": 0.59, "Vzz_axis": "at 56° to its shortest bond (to C)"}, "C2": {"Vzz_1e21_V_per_m2": -1.91, "asymmetry": 0.11, "Vzz_axis": "towards a neighbouring C"}}}, "ground_state": {"method": "r²SCAN", "program": "dft", "energy_above_hull_meV_per_atom": 33, "magnetic_order": "none"}, "notes_on_the_results": {"notes": ["By Löwdin's projections, C1's p orbital along the axis of Vzz holds 1.10 electrons, and the two across it 1.15 each on average; C2's p orbital along the axis of Vzz holds 1.08 electrons, and the two across it 1.09 each on average. These counts move charge from anions to cations, so they compare only between sites with like neighbours, and to about 0.03 electron. In our tests an imbalance of under 0.2 electron followed the gradient poorly.", "At Y, a coarser mesh of k-points may change the gradient by up to a quarter, or by 0.04 × 10²¹ V/m² where it is small."]}, "run_times": {"this_property": ["r²SCAN single point with electric field gradients, 2 runs (6 atoms): 9 s (2,400 k-points) and 15 s (5,290 k-points) on 16 vCPUs (AMD EPYC).", "r²SCAN single point (6 atoms, 1,176 k-points): 19 s on 4 vCPUs (AMD EPYC).", "Together these used 7.7 vCPU-minutes."]}}